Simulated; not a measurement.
{"formula": "Mg2Ga2SeS4", "space_group": "P-3m1", "property": "point defect", "of": {"defect": "Ga vacancy"}, "method": {"name": "HSE06 supercell at one k-point, with the atoms held where r²SCAN+rVV10 left them after a search in PBEsol, and corrected for its size", "program": "VASP 6.6.1, with our DFT code for the band gap and the permittivities, and pydefect 0.10.1 for the correction", "known_error": "This sort of defect wasn't checked systematically, but donors' levels deeper than 0.1 eV were 0.3 eV from measured ones on average, and anion vacancies' 0.5 eV; it binds localised holes less deeply than our study in r²SCAN, by up to 2 eV in the widest gaps."}, "notes": ["Charges from +1 to −3 were calculated, in a supercell of 63 atoms whose images lie 9.9 Å apart. There, at one mean-value k-point, away from Γ, VASP relaxed 19 defect structures with PBEsol, and then, with r²SCAN+rVV10, the best at each charge that the defect held. A relaxation stops, often at its first step in the second functional, once it is predicted to gain under 4 meV more in the first or 8 meV in the second, and that gain is counted. One that runs out of steps may have up to 50 meV left. The size correction (after Kumagai and Oba) uses a static permittivity of 7.3 to 10.8 by axis.", "At a charge of −1 or above, the vacancy's holes can bond the anions around it in many ways. So further starting structures brought those anions together, or moved one towards the empty site. The most promising new structures, if any, were also relaxed in r²SCAN+rVV10, and count where it finds them clearly lower. A still lower one isn't ruled out.", "Only the nearest neighbours are listed, so longer bonds may be left out."], "caution": "The crystal's structure or ground state is in some doubt; see the notes after the results.", "values": {"host_band_gap_eV": 1.34, "stable_charges": null, "transition_levels": [{"charges": "+1/0", "above_valence_band_eV": null, "below_conduction_band_eV": null}, {"charges": "0/-1", "above_valence_band_eV": null, "below_conduction_band_eV": null}, {"charges": "-1/-3", "above_valence_band_eV": 0.8, "below_conduction_band_eV": 0.54}]}, "structure": {"cell": {"a": 3.734, "c": 15.343}, "sites": [["Mg", "2d", "1/3", "2/3", 0.1056], ["Ga", "2d", "1/3", "2/3", 0.6661], ["Se", "1a", 0, 0, 0], ["S", "2d", "1/3", "2/3", 0.3971], ["S", "2d", "1/3", "2/3", 0.8084]], "relaxed_in": "r²SCAN+rVV10", "starting_structure": "a calculated one, made by putting other elements into a structure from the Materials Project or the Crystallography Open Database and relaxing it with the learned potential PET-OMat"}, "ground_state": {"method": "r²SCAN+rVV10", "program": "our DFT code", "energy_above_hull_meV_per_atom": 42, "magnetic_order": "none"}, "notes_on_the_results": {"notes": ["VASP then ran HSE06 on four of the defect's structures and on the perfect cell, with the atoms held. Those are the states that were stable in r²SCAN or might become so, and the hybrid hasn't tested any other charge. The valence-band top is the perfect cell's highest level, moved by r²SCAN's step from its k-point to the true top, and the gap of 1.3 eV is HSE06's by our DFT code.", "As the Fermi level rises through the gap, the defect's charge seems to go from +1 to 0, then −1, then −3. (+1/0) isn't settled: at a charge of 0, its hole might trap itself in so polar a crystal, and no distortion that would trap it was calculated. The charge of +1 may not be stable at all, since the state at a charge of 0 may lie lower. (0/−1) isn't settled: at a charge of 0, its hole might trap itself in so polar a crystal, and no distortion that would trap it was calculated. Whatever that state's energy, the charges +1 and −1 cross 0.10 eV above the valence-band top and 1.24 eV below the conduction-band bottom, so the acceptor level is at least that deep. (−1/−3) lies 0.80 eV above the valence-band top and 0.54 eV below the conduction-band bottom. It takes more than one electron at once (negative U), and there the charge −2 lies 0.16 eV higher.", "Counting from the valence-band top, the study from r²SCAN+rVV10's energies, in the same gap, has (0/−1) not settled; (−1/−2) unsettled at 0.40 eV; (−2/−3) at 0.92 eV. That study's energy at a charge of −2 isn't plain r²SCAN's, whose self-interaction tends to spread a carrier. The trapped hole's energy is taken from its orbital, as calculated in the same structure without that carrier.", "At a charge of −3, its 4 nearest S (at first 2.18 to 2.36 Å away) move by up to 0.2 Å outwards and 0.1 Å inwards. At a charge of −1, one S atom nearby moves 1.1 Å towards the site, and then has 1 S at 2.08 Å and 2 Ga at 2.44 Å, while one other S atom moves 0.7 Å towards the site. At a charge of +1, one S atom nearby moves 1.9 Å, into the empty site, and then has 2 S at 2.11 Å.", "With self-interaction taken out, the study in r²SCAN traps a hole 0.92 eV from the valence-band top, at a charge of −2. Methods can differ by half an eV or more on such a carrier, even on one structure.", "The remaining notes are on the crystal's structure and ground state.", "At its size, the gap in r²SCAN+rVV10 is typically 20 to 40% too narrow, by our tests, and can be under half the real one."]}, "run_times": {"this_property": ["Our DFT code, r²SCAN single point (9 atoms, 72 k-points): 4 s on 4 vCPUs (Intel Xeon 6975P-C).", "Our DFT code, r²SCAN single point (9 atoms, 300 k-points): 3 s on 16 vCPUs (AMD EPYC).", "Our DFT code, r²SCAN single point with band energies, 3 runs (9 atoms, 144 k-points): from 10 s (bands at 4 k-points) to 38 s (bands at 95 k-points) on 4 vCPUs, summing to 61 s.", "Our DFT code, HSE06 single point (9 atoms, 98 k-points): 23 s on 16 vCPUs (Intel Xeon).", "Our DFT code, r²SCAN DFPT Γ-point phonons, permittivity and Born charges with their ground state (9 atoms, 144 k-points, 432-point k-mesh for the density and further k-points of its own for the field's response): 3.1 min on 4 vCPUs (Intel Xeon 6975P-C).", "pydefect, finite-size charge corrections, 29 runs: 1 to 3 s each on 4 vCPUs, summing to 59 s.", "Its runs, timed or not, include those on the perfect crystal, and the semilocal search for the defect's structures."]}}